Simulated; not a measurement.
{"formula": "Fe4Ni", "space_group": "Fmmm", "property": "orbital make-up of the electronic states", "method": {"name": "r²SCAN, with Löwdin's projections of the states", "program": "our DFT code", "known_error": "In our tests on 61 crystals, our DFT code and VASP agreed within 0.05 eV on a centre and 1 point on a share nine times in ten, but another choice of orbitals often changes a share by 10 to 60% of itself, and typically moves a centre by 0.1 eV, or by 0.3 for an early metal's d and 0.7 for a metal's p."}, "notes": ["Our DFT code projects the states on free atoms' orbitals, made orthogonal by Löwdin's method, and our own script averages over energy, so counts and shares are approximate.", "A shell's centre is the mean energy of the middle 80% of its filled states, over all its element's atoms, and its marks are the means around their 10% and 90% points. Its count includes its share of the bonds, so a formally empty shell has one too.", "Energies are from the Fermi level, and states are counted down to −12 eV. A shell may have gaps between its marks, so its centre is a mean and needn't be a level. Weight in a distant band can pull a mark far out, and the centre too.", "Densities of states are of both spins, and are converged to about 5%, except beside narrow peaks and in dips. Those at the Fermi level are averaged over about 0.1 eV, so beside a steep edge they take in its tail.", "The rest of the states lies in shells that aren't named, such as most elements' outer s, or in no orbital, as between the atoms. Most metals' empty p shells aren't projected on, so their neighbours' counts and shares take in part of that weight.", "The remaining notes are on the crystal's structure and ground state.", "r²SCAN puts the magnetic metals Cr, Fe and Co too low in energy beside many of their compounds, so one that has been made can seem unstable, most of all where that element is among its competing phases.", "r²SCAN can give a metal moments that are too large, or that the real one lacks, and can choose the wrong order."], "structure": {"cell": {"a": 2.955, "b": 3.959, "c": 19.691}, "sites": [["Fe", "8i", 0, 0, 0.1991], ["Fe", "8i", 0, 0, 0.4024], ["Ni", "4a", 0, 0, 0]], "relaxed_in": "r²SCAN", "starting_structure": "a calculated one from the Alexandria database"}, "values": {"filled_shells": {"Fe 3d": {"electrons_per_atom": 6.8, "centre_eV": -2.48, "lower_mark_eV": -4.6, "upper_mark_eV": -0.8}, "Ni 3d": {"electrons_per_atom": 8.8, "centre_eV": -2.34, "lower_mark_eV": -4.2, "upper_mark_eV": -0.8}}, "states_at_the_fermi_level_per_eV_per_atom": 0.77, "mean_states_per_eV_per_atom_in_ranges_from_the_fermi_level": {"−1.5 to 0 eV": 1.37, "−0.3 to 0 eV": 0.87, "0 to 0.3 eV": 0.66, "0 to 1.5 eV": 0.55}, "shares_at_the_fermi_level_percent": {"Fe 3d": 65, "Ni 3d": 21, "the rest": 14}, "states_at_the_fermi_level_per_eV_per_atom_of_its_element": {"Fe 3d": 0.63, "Ni 3d": 0.82}}, "ground_state": {"method": "r²SCAN", "program": "our DFT code", "energy_above_hull_meV_per_atom": 36, "magnetic_order": "ferromagnetic"}, "notes_on_the_results": {"notes": ["Within 1.5 eV of the Fermi level the density of states, per eV and atom and averaged over about 0.1 eV, is highest (2.16) at the lower end of that range. Within 1.5 eV of the Fermi level it is lowest (0.45) at +0.75 eV."]}, "run_times": {"this_property": ["Our DFT code, r²SCAN single point with density of states (5 atoms, 15×15×15 k-mesh, 28×28×28 k-mesh for the density of states, spin-polarised): 92 s on 16 vCPUs (AMD EPYC)."]}}